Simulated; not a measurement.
{"formula": "Ca2AgIn", "space_group": "Pmma", "property": "electric field gradients and quadrupole couplings", "method": {"name": "r²SCAN", "program": "dft", "known_error": "In our tests on 74 crystals, 83 quadrupole couplings of various elements lay typically 10% from the measured ones, and within 25% four times in five, though small ones can be far off."}, "notes": ["The gradients are for atoms at rest. Vzz is the tensor's principal value of largest size. A coupling is the size of eQVzz/h, for the isotope's tabulated quadrupole moment Q (Stone, IAEA, INDC(NDS)-0833, 2021). A site's number counts its element's sites in the structure's order.", "Spin–orbit coupling is left out, which can move the gradients at and beside In. In our tests it moved some heavy elements' by next to nothing, and Bi's in Bi₂Se₃ by over half."], "caution": "Some of these results are doubtful; see the notes after them.", "values": {"sites": {"Ca1": {"Vzz_1e21_V_per_m2": -0.38, "asymmetry": 0.42, "isotope": "43Ca", "quadrupole_coupling_size_MHz": 0.374, "highest_NQR_line_MHz": 0.079}, "Ca2": {"Vzz_1e21_V_per_m2": 0.14, "asymmetry": 0.99, "isotope": "43Ca", "quadrupole_coupling_size_MHz": 0.137, "highest_NQR_line_MHz": 0.026}, "Ag": {"Vzz_1e21_V_per_m2": -1.33, "asymmetry": 0.74}, "In": {"Vzz_1e21_V_per_m2": -1.43, "asymmetry": 0.43, "Vzz_axis": "along c", "isotope": "115In", "quadrupole_coupling_size_MHz": 26.8, "highest_NQR_line_MHz": 4.39}}}, "structure": {"cell": {"a": 5.318, "b": 3.761, "c": 10.65}, "sites": [["Ca", "2e", 0.25, 0, 0.1213], ["Ca", "2e", 0.25, 0, 0.6398], ["Ag", "2f", 0.25, 0.5, 0.8808], ["In", "2f", 0.25, 0.5, 0.3844]], "relaxed_in": "r²SCAN", "starting_structure": "a calculated one from the Alexandria database"}, "ground_state": {"method": "r²SCAN", "program": "dft", "energy_above_hull_meV_per_atom": 19, "magnetic_order": "none"}, "notes_on_the_results": {"notes": ["At In, a coarser mesh of k-points changes the gradient by 13%.", "By Löwdin's projections, In's p orbital along the axis of Vzz holds 0.88 electrons, and the two across it 0.80 each on average. These counts move charge from anions to cations, so they compare only between sites with like neighbours, and to about 0.03 electron. In our tests an imbalance of under 0.2 electron followed the gradient poorly.", "At Ca1, Ca2 and Ag, a coarser mesh of k-points may change the gradient by up to a quarter, or by 0.04 × 10²¹ V/m² where it is small.", "Where the asymmetry is near 1, Vzz's sign and axis say little."]}, "run_times": {"this_property": ["r²SCAN single point with electric field gradients, 2 runs (8 atoms): 15 s (1,872 k-points) and 15 s (864 k-points) on 16 vCPUs (AMD EPYC).", "r²SCAN single point (8 atoms, 420 k-points): 25 s on 4 vCPUs (AMD EPYC).", "Together these used 9.7 vCPU-minutes."]}}